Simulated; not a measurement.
{"series": "Ions by the loss of C5Me5 from Ir(C5Me5)L (L neutral), in the gas", "what_changes": "the ligand L", "about": "These values are gathered from the members' own records, and the series may have further members that aren't given here. A pair of members is compared in the methods that have both. The methods disagree on it if two put it in opposite orders, each by more than any stated margin, and it's otherwise too close to tell if one is within that margin. Signs are counted likewise. A percentage is null where the mean size is within the margin. Agreement between methods doesn't show that they're right.", "quantities": [{"quantity": "the threshold at 0 K of dissociative attachment, with the electron on what is lost, in eV", "methods_and_checks": ["A threshold is the least energy that an electron has to bring for the parts at rest, with no barrier or resonance calculated, and a negative one means that the step gives out energy. Single points in PySCF, in a triple-zeta basis with diffuse functions (quadruple zeta for CCSD(T)), on ωB97X-D3(BJ) structures, with a shared spin–orbit shift and, unless the value is vertical, zero-point energy. A member may never have been made. Each ion has the lowest form that any start reached. Other isomers weren't searched for, and may lie lower. Thresholds of attachment aren't checked against measurements."], "members": [{"member": "e⁻ + Ir(C5Me5)(cod) → Ir(cod) + C5Me5⁻ (L = cod, 1,5-cyclooctadiene)", "ωB97M-V": 3.93, "PBE0-D3(BJ)": 3.79, "r²SCAN-D4": 3.63, "B2GP-PLYP-D3(BJ)": 4.15}, {"member": "e⁻ + Ir(C5Me5)(C2H4) → Ir(C2H4) + C5Me5⁻ (L = C2H4, ethylene)", "ωB97M-V": 2.77, "PBE0-D3(BJ)": 2.85, "r²SCAN-D4": 2.83, "B2GP-PLYP-D3(BJ)": 3.09}, {"member": "e⁻ + Ir(C5Me5)(CO) → Ir(CO) + C5Me5⁻ (L = CO, carbonyl)", "note": "The singlet of Ir(C5Me5)(CO) lies too close to its triplet to be sure of its spin.", "ωB97M-V": 2.01, "PBE0-D3(BJ)": 2.1, "r²SCAN-D4": 2.16, "B2GP-PLYP-D3(BJ)": 2.21}], "agreement": {"margin": 0.05, "all methods": {"on_each_member's_sign": {"agree": 3, "disagree": 0}, "on_each_pair's_order": {"agree": 3, "disagree": 0}}, "PBE0-D3(BJ) against ωB97M-V": {"on_each_member's_sign": {"agree": 3, "disagree": 0}, "on_each_pair's_order": {"agree": 3, "disagree": 0}, "mean_difference": 0.01, "mean_absolute_difference_as_percent_of_the_mean_size": 3.6, "mean_absolute_difference_in_changes_between_members_as_percent_of_their_mean_size": 12.0}, "r²SCAN-D4 against ωB97M-V": {"on_each_member's_sign": {"agree": 3, "disagree": 0}, "on_each_pair's_order": {"agree": 3, "disagree": 0}, "mean_difference": -0.03, "mean_absolute_difference_as_percent_of_the_mean_size": 5.9, "mean_absolute_difference_in_changes_between_members_as_percent_of_their_mean_size": 23.4}, "B2GP-PLYP-D3(BJ) against ωB97M-V": {"on_each_member's_sign": {"agree": 3, "disagree": 0}, "on_each_pair's_order": {"agree": 3, "disagree": 0}, "mean_difference": 0.247, "mean_absolute_difference_as_percent_of_the_mean_size": 8.5, "mean_absolute_difference_in_changes_between_members_as_percent_of_their_mean_size": 6.2}}}, {"quantity": "the threshold at 0 K of dissociative ionisation, in eV", "methods_and_checks": ["A threshold is the least energy that an electron has to bring for the parts at rest, with no barrier or resonance calculated, and a negative one means that the step gives out energy. Single points in PySCF, in a triple-zeta basis with diffuse functions (quadruple zeta for CCSD(T)), on ωB97X-D3(BJ) structures, with a shared spin–orbit shift and, unless the value is vertical, zero-point energy. A member may never have been made. Each ion has the lowest form that any start reached. Other isomers weren't searched for, and may lie lower. The check that follows covers only the members that are marked as within it. On 16 measured thresholds of dissociative ionisation (of halomethanes, three hydrides and three carbonyls), ωB97M-V is off by a mean of 0.25 eV (2.1%), which passes the limit of 3% that was set beforehand, as do its trends."], "members": [{"member": "e⁻ + Ir(C5Me5)(cod) → Ir(cod)⁺ + C5Me5 + 2 e⁻ (L = cod, 1,5-cyclooctadiene)", "ωB97M-V": 11.04, "PBE0-D3(BJ)": 10.78, "r²SCAN-D4": 10.59, "B2GP-PLYP-D3(BJ)": 11.24}, {"member": "e⁻ + Ir(C5Me5)(C2H4) → Ir(C2H4)⁺ + C5Me5 + 2 e⁻ (L = C2H4, ethylene)", "ωB97M-V": 11.48, "PBE0-D3(BJ)": 11.52, "r²SCAN-D4": 11.55, "B2GP-PLYP-D3(BJ)": 12.05}, {"member": "e⁻ + Ir(C5Me5)(CO) → Ir(CO)⁺ + C5Me5 + 2 e⁻ (L = CO, carbonyl)", "note": "The singlet of Ir(C5Me5)(CO) lies too close to its triplet to be sure of its spin.", "ωB97M-V": 11.68, "PBE0-D3(BJ)": 11.87, "r²SCAN-D4": 12.05, "B2GP-PLYP-D3(BJ)": 12.28}], "agreement": {"margin": 0.05, "all methods": {"on_each_member's_sign": {"agree": 3, "disagree": 0}, "on_each_pair's_order": {"agree": 3, "disagree": 0}}, "PBE0-D3(BJ) against ωB97M-V": {"on_each_member's_sign": {"agree": 3, "disagree": 0}, "on_each_pair's_order": {"agree": 3, "disagree": 0}, "mean_difference": -0.01, "mean_absolute_difference_as_percent_of_the_mean_size": 1.4, "mean_absolute_difference_in_changes_between_members_as_percent_of_their_mean_size": 70.3}, "r²SCAN-D4 against ωB97M-V": {"on_each_member's_sign": {"agree": 3, "disagree": 0}, "on_each_pair's_order": {"agree": 3, "disagree": 0}, "mean_difference": -0.00333, "mean_absolute_difference_as_percent_of_the_mean_size": 2.6, "mean_absolute_difference_in_changes_between_members_as_percent_of_their_mean_size": 128.1}, "B2GP-PLYP-D3(BJ) against ωB97M-V": {"on_each_member's_sign": {"agree": 3, "disagree": 0}, "on_each_pair's_order": {"agree": 3, "disagree": 0}, "mean_difference": 0.457, "mean_absolute_difference_as_percent_of_the_mean_size": 4.0, "mean_absolute_difference_in_changes_between_members_as_percent_of_their_mean_size": 62.5}}}, {"quantity": "the threshold at 0 K of dissociative attachment, with the electron on what remains, in eV", "methods_and_checks": ["A threshold is the least energy that an electron has to bring for the parts at rest, with no barrier or resonance calculated, and a negative one means that the step gives out energy. Single points in PySCF, in a triple-zeta basis with diffuse functions (quadruple zeta for CCSD(T)), on ωB97X-D3(BJ) structures, with a shared spin–orbit shift and, unless the value is vertical, zero-point energy. A member may never have been made. Each ion has the lowest form that any start reached. Other isomers weren't searched for, and may lie lower. Thresholds of attachment aren't checked against measurements."], "members": [{"member": "e⁻ + Ir(C5Me5)(cod) → Ir(cod)⁻ + C5Me5 (L = cod, 1,5-cyclooctadiene)", "ωB97M-V": 4.81, "PBE0-D3(BJ)": 4.56, "r²SCAN-D4": 4.23, "B2GP-PLYP-D3(BJ)": 5.03}, {"member": "e⁻ + Ir(C5Me5)(C2H4) → Ir(C2H4)⁻ + C5Me5 (L = C2H4, ethylene)", "note": "The triplet of Ir(C2H4)⁻ lies too close to its singlet to be sure of its spin. In ωB97M-V, Ir(C2H4)⁻ is a mixture of spins (⟨S²⟩ is 0.20, against 0.00 for a pure singlet), and no energy is corrected for that.", "ωB97M-V": 3.55, "PBE0-D3(BJ)": 3.4, "r²SCAN-D4": 3.23, "B2GP-PLYP-D3(BJ)": 3.95}, {"member": "e⁻ + Ir(C5Me5)(CO) → Ir(CO)⁻ + C5Me5 (L = CO, carbonyl)", "note": "The singlet of Ir(C5Me5)(CO) lies too close to its triplet to be sure of its spin.", "ωB97M-V": 2.38, "PBE0-D3(BJ)": 2.11, "r²SCAN-D4": 2.05, "B2GP-PLYP-D3(BJ)": 2.04}], "agreement": {"margin": 0.05, "all methods": {"on_each_member's_sign": {"agree": 3, "disagree": 0}, "on_each_pair's_order": {"agree": 3, "disagree": 0}}, "PBE0-D3(BJ) against ωB97M-V": {"on_each_member's_sign": {"agree": 3, "disagree": 0}, "on_each_pair's_order": {"agree": 3, "disagree": 0}, "mean_difference": -0.223, "mean_absolute_difference_as_percent_of_the_mean_size": 6.2, "mean_absolute_difference_in_changes_between_members_as_percent_of_their_mean_size": 4.9}, "r²SCAN-D4 against ωB97M-V": {"on_each_member's_sign": {"agree": 3, "disagree": 0}, "on_each_pair's_order": {"agree": 3, "disagree": 0}, "mean_difference": -0.41, "mean_absolute_difference_as_percent_of_the_mean_size": 11.5, "mean_absolute_difference_in_changes_between_members_as_percent_of_their_mean_size": 10.7}, "B2GP-PLYP-D3(BJ) against ωB97M-V": {"on_each_member's_sign": {"agree": 3, "disagree": 0}, "on_each_pair's_order": {"agree": 3, "disagree": 0}, "mean_difference": 0.0933, "mean_absolute_difference_as_percent_of_the_mean_size": 8.9, "mean_absolute_difference_in_changes_between_members_as_percent_of_their_mean_size": 30.5}}}]}